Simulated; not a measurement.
{"formula": "Eu3Ga5", "space_group": "Cmcm", "property": "optical response and colour of a metal", "method": {"name": "r²SCAN", "program": "dft", "known_error": "In our tests on 21 metals, its reflectance near 633 nm missed the measured one by 4 percentage points in the median, but by 19 to 28 in copper, TiN and AuAl₂, and in an earlier test by 38 in VN."}, "notes": ["The spectrum is that of independent particles, without local fields or spin–orbit coupling. The free electrons' damping isn't calculated, but taken as 0.1 eV. The transitions between bands are smeared by 0.1 eV, and their lifetimes, which would smooth peaks and dips, are left out.", "A reflectance is a flat surface's at normal incidence, and the colour is that of its mirror reflection in daylight. They and ε are means over polarisations. The film is free-standing and has that mean ε, and the sunlight is AM1.5G. The sphere is far smaller than the wavelength, and a value for a range is a mean over photon energy. The dip is the lowest clear local minimum from 390 to 750 nm, and its place is only rough.", "These are the figures of the magnetic order that is given, and can change much with that order. The plasma energy and colour can be far off if the moments are false. r²SCAN misplaces the f levels of Eu, so the transitions from or to them are unreliable.", "The lowest plasmon is taken as the first energy at which ε₁ rises through zero with an ε₂ under 2, or under 5 if that zero is sharp. The strongest peak of energy loss can lie far higher. Over 8 eV ε₁ often grazes zero, so the plasmon can be many eV wide, and another zero could have counted. Its energy hasn't been tested against measurement.", "The remaining notes are on the crystal's structure and ground state.", "A measured crystal that otherwise matches it is reported with a distortion to a lower symmetry, which the calculated one lacks.", "r²SCAN puts Eu's filled 4f levels too high, which narrows the gap of a compound of divalent Eu or closes it, and its volume can be 5% too small.", "r²SCAN can choose the wrong magnetic order in a metal."], "structure": {"cell": {"a": 4.549, "b": 10.853, "c": 15.083}, "sites": [["Eu", "4c", 0, 0.1217, 0.25], ["Eu", "8f", 0, 0.4085, 0.1096], ["Ga", "4c", 0, 0.8262, 0.25], ["Ga", "8f", 0, 0.1162, 0.0328], ["Ga", "8f", 0, 0.2944, 0.5976]], "relaxed_in": "r²SCAN", "starting_structure": "a measured one from the Crystallography Open Database"}, "values": {"unscreened_plasma_energy_of_free_electrons_eV": 1.77, "least_unscreened_plasma_energy_over_polarisations_eV": 1.19, "polarisation_of_plasmon_and_onset": "along a", "lowest_plasmon_eV": 12.77, "interband_onset_eV": null, "reflectance_percent": {"450 nm": 56, "550 nm": 53, "633 nm": 51, "650 nm": 50}, "permittivity_at_633_nm": {"ε1": 8.7, "ε2": 22}, "dip_in_reflectance": {"wavelength_nm": 700, "reflectance_percent": 49}, "interband_ε2": {"0.5 eV": 44, "0.75 eV": 39, "1 eV": 26, "1.25 eV": 23, "1.5 eV": 23, "2 eV": 23, "3 eV": 18, "5 eV": 5.9}, "colour_CIELAB": {"L*": 78, "a*": -1, "b*": -2, "C*": 2}, "sunlight_absorbed_by_an_opaque_piece_percent": 46, "daylight_through_a_10_nm_film_percent": 19, "width_of_hyperbolic_range_eV": 0.0, "absorption_of_a_small_sphere_in_water_um2_per_um3": {"400 to 700 nm": 12, "700 to 1350 nm": 5.1}, "mean_interband_ε2_from_800_to_2500_nm": 30}, "ground_state": {"method": "r²SCAN", "program": "dft", "energy_above_hull_meV_per_atom": 0, "magnetic_order": "antiferromagnetic"}, "notes_on_the_results": {"notes": ["The free electrons' plasma energy is 1.77 eV (2.4 along a, 1.2 along b and 1.5 along c). The plasmon is given for light polarised along a, where the crystal conducts best. That polarisation's ε₁ first rises through zero at 0.44 eV, but with an ε₂ of 57 that is too damped to count as a plasmon. The lowest zero that is sharp, or has little loss, is the plasmon at 12.77 eV.", "For light polarised along a, the ε₂ of the transitions between bands is already over 1 at 0.3 eV, the lowest energy that is looked at, so no onset is given. A clear window, in which it stays under 1 just above the plasmon, is looked for only where the plasmon lies under 5 eV.", "At 633 nm, depending on the polarisation, it reflects 46% along a, 52% along b and 54% along c, a contrast of 8 points.", "The absorption of a small sphere of it in water has no strong, clear peak between 0.5 and 5 eV, but rises to 92 μm² per μm³ by 5 eV. The sphere's plasmon needs ε₁ near −3.5 and a small ε₂.", "From 2.32 eV to 2.97 eV, ε₁ is negative for one polarisation and positive for another, and that is the widest of several such stretches. But to count as hyperbolic it has to be larger in size than ε₂ in both, and no such range is 0.05 eV wide. Within that stretch it comes nearest at 2.62 eV, where ε is 1.7 + 21i along a, −2.4 + 27i along b and −1.0 + 19i along c.", "The remaining notes are on the crystal's structure and ground state.", "The crystal's relaxation began in space group Amm2 with 16 atoms in the primitive cell, and ended within 0.03 Å of the higher symmetry of space group Cmcm."]}, "run_times": {"this_property": ["r²SCAN single point with independent-particle optics (32 atoms, 144 k-points, 72-point k-mesh for the optics, 585 bands, k·p interpolation between the k-points, spin-polarised): 9.8 min on 16 vCPUs (AMD EPYC)."]}}